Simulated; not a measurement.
{"formula": "ZnGeF6", "space_group": "P-31c", "property": "electric field gradients and quadrupole couplings", "method": {"name": "r²SCAN", "program": "dft", "known_error": "In our tests on 74 crystals, 83 quadrupole couplings of various elements lay typically 10% from the measured ones, and within 25% four times in five, though small ones can be far off."}, "notes": ["The gradients are for atoms at rest. Vzz is the tensor's principal value of largest size. A coupling is the size of eQVzz/h, for the isotope's tabulated quadrupole moment Q (Stone, IAEA, INDC(NDS)-0833, 2021).", "The remaining notes are on the crystal's structure and ground state.", "The gap of a halide in r²SCAN is typically 25 to 35% too narrow, by our tests."], "caution": "The crystal's structure or ground state is in some doubt; see the notes after the results.", "structure": {"cell": {"a": 4.846, "c": 9.027}, "sites": [["Zn", "2c", "1/3", "2/3", 0.25], ["Ge", "2b", 0, 0, 0], ["F", "12i", 0.0189, 0.3124, 0.1157]], "relaxed_in": "r²SCAN", "starting_structure": "a calculated one from the Alexandria database"}, "values": {"sites": {"Zn": {"Vzz_1e21_V_per_m2": -1.38, "asymmetry": 0.0, "Vzz_axis": "along c", "isotope": "67Zn", "quadrupole_coupling_size_MHz": 4.06, "highest_NQR_line_MHz": 1.22}, "Ge": {"Vzz_1e21_V_per_m2": -0.54, "asymmetry": 0.0, "isotope": "73Ge", "quadrupole_coupling_size_MHz": 2.54, "highest_NQR_line_MHz": 0.424}, "F": {"Vzz_1e21_V_per_m2": 16.1, "asymmetry": 0.21}}}, "ground_state": {"method": "r²SCAN", "program": "dft", "energy_above_hull_meV_per_atom": 10, "magnetic_order": "none"}, "notes_on_the_results": {"notes": ["The remaining notes are on the crystal's structure and ground state.", "The crystal lies 10 meV per atom above another structure of this formula, one built by analogy with a form of ZnSnF₆, in space group R-3."]}, "run_times": {"this_property": ["r²SCAN single point with electric field gradients (16 atoms, 256 k-points): 10 s on 4 vCPUs (AMD EPYC)."]}}